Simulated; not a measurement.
{"formula": "Li2TiO3", "space_group": "C2/c", "property": "surface energy and band edges", "of": {"face": "(1 3 -3)", "termination": "Li2TiO3, with Li2TiO3 at 2.07 Å beneath it as cut"}, "method": {"name": "r²SCAN on a slab, with HSE06 for the band edges that are marked so", "program": "dft", "known_error": "In our tests on ten faces, ionisation energies were on average 0.4 eV off in HSE06 and 0.8 in r²SCAN, and up to 1.1 and 1.7 too low (MgO), and seven faces' affinities 0.3 and 0.4 eV off on average, and up to 0.9 and 1.2; the surface energy is untested."}, "notes": ["The band edges are the crystal's own, and leave out the face's states in the gap.", "The cut breaks 15.7 Li–O (2.03 to 2.20 Å) and 7.8 Ti–O (1.95 to 1.98 Å) bonds per nm², for the two new faces together.", "The slab is bare and stoichiometric. A learned potential (PET-OMat) chose its cut and starting positions, from which r²SCAN relaxed it, with its middle held. A reconstruction may have been missed.", "The remaining notes are on the crystal's structure and ground state.", "In a wide-gap oxide of Ti, V, Nb, Ta, Mo or W, the gap in r²SCAN is typically 0 to 15% below the measured edge of absorption, by our tests."], "structure": {"cell": {"a": 5.047, "b": 8.761, "c": 9.694, "beta": 100.23}, "sites": [["Li", "4c", 0.25, 0.25, 0], ["Li", "4e", 0, 0.5842, 0.25], ["Li", "8f", 0.2396, 0.4203, 0.4995], ["Ti", "4e", 0, 0.2494, 0.25], ["Ti", "4e", 0, 0.9172, 0.25], ["O", "8f", 0.1057, 0.0842, 0.1365], ["O", "8f", 0.1389, 0.406, 0.1341], ["O", "8f", 0.1401, 0.2371, 0.6364]], "relaxed_in": "r²SCAN", "starting_structure": "a measured one from the Crystallography Open Database", "slab": {"atoms": 192, "thickness_A": 16.5, "surface_cell": {"a": 8.75, "b": 12.02, "gamma": 103.8}}}, "values": {"surface_energy_J_per_m2": 0.86, "ionisation_energy_eV": 6.41, "electron_affinity_eV": 2.84, "ionisation_energy_hse06_eV": 7.12, "electron_affinity_hse06_eV": 2.36, "gap_at_face_eV": 3.34, "filled_surface_states_above_valence_top_eV": 0.22, "tensile_surface_stress_averaged_over_directions_N_per_m": 1.7, "outer_atoms_move_out_from_slab_middle_A": {"O": {"least": -0.04, "greatest": 0.22}, "Li": {"least": -0.01, "greatest": 0.1}, "Ti": -0.13}}, "ground_state": {"method": "r²SCAN", "program": "dft", "energy_above_hull_meV_per_atom": 0, "magnetic_order": "none"}, "run_times": {"this_property": ["The learned potential PET-OMat, first guess at the structure, which DFT may not use (24 atoms): 12 s on 4 vCPUs (AMD EPYC).", "The learned potential PET-OMat, screening and relaxations of candidate slabs, 4 runs: from 2.1 min (at most 128 atoms, 1 face) to 10 min (at most 128 atoms, 16 faces) on 16 vCPUs (AMD EPYC), summing to 21 min.", "r²SCAN relaxation in a fixed cell, 8 runs (cell with vacuum): from 37 s (96 atoms, 8 k-points, 7 steps) to 90 s (192 atoms, 4 k-points, 6 steps) on 16 vCPUs (AMD EPYC), summing to 7.4 min.", "r²SCAN single point, 13 runs: from 10 s (48 atoms, 36 k-points) to 70 s (144 atoms, 12 k-points, cell with vacuum) on 16 vCPUs (AMD EPYC), summing to 8.2 min.", "r²SCAN single point, 2 runs (24 atoms, 72 k-points): 16 to 17 s each on 4 vCPUs.", "r²SCAN single point with band energies, 4 runs (cell with vacuum): from 1.9 min (144 atoms, 12 k-points, bands at 29 k-points) to 2.4 min (192 atoms, 6 k-points, bands at 17 k-points) on 16 vCPUs (AMD EPYC), summing to 8.6 min.", "r²SCAN single point with band energies, 2 runs (24 atoms, bands at 1 k-point): 9 s (30 k-points) and 10 s (32 k-points) on 4 vCPUs (AMD EPYC).", "HSE06 single point with band energies (24 atoms, 30 k-points, bands at 5 k-points): 16 s on 16 vCPUs (AMD EPYC).", "HSE06 single point, 4 runs (cell with vacuum): from 1.7 min (120 atoms, 2 k-points) to 3.0 min (120 atoms, 4 k-points) on 16 vCPUs (AMD EPYC), summing to 8.6 min.", "Together these used 14 vCPU-hours.", "These runs were for 4 cuts of its faces together."]}}